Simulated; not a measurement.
{"formula": "SrHF", "space_group": "Pnma", "property": "refractive index and optical absorption", "method": {"name": "r²SCAN by independent particles, moved to HSE06's gap, without excitons, local fields, phonons or spin–orbit coupling", "program": "dft", "known_error": "In our tests on 54 crystals with direct gaps over 1.2 eV, it missed the refractive index measured below the gap by 3% on average, while Abbe numbers were about a quarter too high, and absorption near the edge was often only half the measured."}, "notes": ["The onsets rest on HSE06's gap, which is too narrow in such halides, and leave out excitons, which lower a real edge and so take back part of that error. In our tests on five, that gap lay from 1.5 eV under the measured edge of absorption to 0.3 above it.", "Coordinates of k are in the reciprocal axes of the conventional cell.", "The remaining notes are on the crystal's structure and ground state.", "The gap in r²SCAN is typically 20 to 30% too narrow, by our tests."], "values": {"refractive_index_at_long_wavelengths": 1.61, "electronic_permittivity": 2.59, "refractive_index_at_589_nm": 1.64, "refractive_index_at_589_nm_by_polarisation": {"along a": 1.65, "along b": 1.63, "along c": 1.62}, "birefringence_at_long_wavelengths": 0.02, "birefringence_at_589_nm": 0.024, "abbe_number": 35, "onset_of_direct_absorption_at_1_per_μm_eV": 5.11, "onset_above_band_gap_eV": 0.21, "onset_of_direct_absorption_at_10_per_μm_eV": 5.35, "direct_absorption_at_589_nm_per_μm": 0, "efficiency_of_an_ideal_solar_cell_0.5_μm_thick_by_direct_absorption_percent": 0.0}, "structure": {"cell": {"a": 8.21, "b": 4.115, "c": 5.817}, "sites": [["Sr", "4c", 0.1258, 0.25, 0.245], ["H", "4c", 0.3775, 0.25, -0.0036], ["F", "4c", 0.3736, 0.25, 0.4966]], "relaxed_in": "r²SCAN", "starting_structure": "a calculated one from the Open Quantum Materials Database"}, "ground_state": {"method": "r²SCAN", "program": "dft", "energy_above_hull_meV_per_atom": 15, "magnetic_order": "none"}, "notes_on_the_results": {"notes": ["Every transition is moved up by 0.84 eV, which makes the least direct gap 5.09 eV, as in HSE06. The band gap in HSE06 is 4.90 eV, and without phonons nothing is absorbed between the two.", "The transition across r²SCAN's least direct gap, at a point near k = (0, 0.38, 0), is weak: its Kane energy 2|p|²/m is 0.60 eV, as a mean over polarisations (0.00 along a, 1.8 along b and 0.00 along c). The first transition at that point whose mean Kane energy is 1 eV or more lies 0.10 eV higher.", "Some polarisation reaches 1 per μm at 5.09 eV, and at 5.36 eV all of them do, a spread of 0.27 eV. By axis, it is first reached at 5.16 eV along a, 5.09 eV along b and 5.36 eV along c.", "Up to 12 eV, the mean ε₂, smoothed by 0.1 eV, has peaks of 1.5 at 5.9 eV, 2.1 at 6.8 eV and 2.4 at 9.3 eV."]}, "run_times": {"this_property": ["HSE06 single point with band energies (12 atoms, 32 k-points, bands at 4 k-points): 9 s on 16 vCPUs (Intel Xeon).", "r²SCAN single point with independent-particle optics (12 atoms, 96 k-points, 48-point k-mesh for the optics, 97 bands, k·p interpolation between the k-points): 43 s on 4 vCPUs (Intel Xeon).", "r²SCAN single point with independent-particle optics (12 atoms, 96 k-points, 1 k-point for the optics, 43 empty bands): 17 s on 4 vCPUs (Intel Xeon).", "Together these used 6.4 vCPU-minutes."]}}